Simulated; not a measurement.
{"formula": "BaSrGa", "space_group": "C2/m", "property": "orbital make-up of the electronic states", "method": {"name": "r²SCAN, with Löwdin's projections of the states", "program": "our DFT code", "known_error": "In our tests on 61 crystals, our DFT code and VASP agreed within 0.05 eV on a centre and 1 point on a share nine times in ten, but another choice of orbitals often changes a share by 10 to 60% of itself, and typically moves a centre by 0.1 eV, or by 0.3 for an early metal's d and 0.7 for a metal's p."}, "notes": ["Our DFT code projects the states on free atoms' orbitals, made orthogonal by Löwdin's method, and our own script averages over energy, so counts and shares are approximate.", "A shell's centre is the mean energy of the middle 80% of its filled states, over all its element's atoms, and its marks are the means around their 10% and 90% points. Its count includes its share of the bonds, so a formally empty shell has one too.", "Energies are from the Fermi level, and states are counted down to −17 eV. A shell may have gaps between its marks, so its centre is a mean and needn't be a level. Weight in a distant band can pull a mark far out, and the centre too.", "Densities of states are of both spins, and are converged to about 5%, except beside narrow peaks and in dips. Those at the Fermi level are averaged over about 0.1 eV, so beside a steep edge they take in its tail.", "The rest of the states lies in shells that aren't named, such as most elements' outer s, or in no orbital, as between the atoms. Most metals' empty p shells aren't projected on, so their neighbours' counts and shares take in part of that weight.", "The empty d shells of Ba and Sr are projected on for the shares, and not for the counts.", "The d shells of Ba and Sr are wide enough to take in part of the neighbours' states, so their weight at the Fermi level can be too high.", "These states are calculated without spin–orbit coupling, which would split Ba 5p."], "caution": "The crystal's structure or ground state is in some doubt; see the notes after the results.", "values": {"filled_shells": {"Ba 5p": {"electrons_per_atom": 6.0, "centre_eV": -14.34, "lower_mark_eV": -14.8, "upper_mark_eV": -14.0}, "Ga 4s": {"electrons_per_atom": 1.7, "centre_eV": -5.66, "lower_mark_eV": -6.4, "upper_mark_eV": -3.6}, "Ga 4p": {"electrons_per_atom": 3.0, "centre_eV": -1.07, "lower_mark_eV": -2.7, "upper_mark_eV": -0.3}}, "states_at_the_fermi_level_per_eV_per_atom": 0.7, "mean_states_per_eV_per_atom_in_ranges_from_the_fermi_level": {"−1.5 to 0 eV": 0.84, "−0.3 to 0 eV": 0.68, "0 to 0.3 eV": 0.71, "0 to 1.5 eV": 0.93}, "shares_at_the_fermi_level_percent": {"Ga 4p": 31, "Ba 5d": 30, "Sr 4d": 23, "Ga 4s": 2, "the rest": 14}, "states_at_the_fermi_level_per_eV_per_atom_of_its_element": {"Ba 5d": 0.64, "Sr 4d": 0.48, "Ga 4s": 0.044, "Ga 4p": 0.65}}, "structure": {"cell": {"a": 15.346, "b": 4.06, "c": 8.074, "beta": 105.28}, "sites": [["Ba", "4i", 0.1214, 0, 0.062], ["Sr", "4i", 0.1284, 0, 0.5619], ["Ga", "4i", 0.4977, 0, 0.275]], "relaxed_in": "r²SCAN", "starting_structure": "a calculated one from the Alexandria database"}, "ground_state": {"method": "r²SCAN", "program": "our DFT code", "energy_above_hull_meV_per_atom": 37, "magnetic_order": "ferromagnetic", "kind_of_order_is_decided_in_this_method": false}, "notes_on_the_results": {"notes": ["Within 1.5 eV of the Fermi level the density of states, per eV and atom and averaged over about 0.1 eV, is highest (1.54) at the upper end of that range. Within 1.5 eV of the Fermi level it is lowest (0.65) at the lower end of that range.", "The remaining notes are on the crystal's structure and ground state.", "The magnetic order is undecided, since no order with opposed spins was tried. DFT often gives a metal weak moments that the real one lacks, so this one's may not be real."]}, "run_times": {"this_property": ["Our DFT code, r²SCAN single point with density of states, 4 runs (6 atoms, 405 k-points, 2,601-point k-mesh for the density of states, spin-polarised): 87 s to 2.2 min each on 16 vCPUs (AMD EPYC), summing to 7.3 min.", "Of these, the runs added for the analysis of the shells (methods run: r²SCAN) used 53 vCPU-minutes.", "Of these, the runs added for the analysis of the Fermi level (methods run: r²SCAN) used 64 vCPU-minutes.", "A calculation may also rest on runs that weren't added for it."]}}